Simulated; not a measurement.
{"formula": "YNiGe2", "space_group": "Cmcm", "property": "optical response and colour of a metal", "method": {"name": "r²SCAN", "program": "dft", "known_error": "In our tests on 21 metals, its reflectance near 633 nm missed the measured one by 4 percentage points in the median, but by 19 to 28 in copper, TiN and AuAl₂, and in an earlier test by 38 in VN."}, "notes": ["The spectrum is that of independent particles, without local fields or spin–orbit coupling. The free electrons' damping isn't calculated, but taken as 0.1 eV. The transitions between bands are smeared by 0.1 eV, and their lifetimes, which would smooth peaks and dips, are left out.", "A reflectance is a flat surface's at normal incidence, and the colour is that of its mirror reflection in daylight. They and ε are means over polarisations. The film is free-standing and has that mean ε, and the sunlight is AM1.5G. The sphere is far smaller than the wavelength, and a value for a range is a mean over photon energy.", "The lowest plasmon is taken as the first energy at which ε₁ rises through zero with an ε₂ under 2, or under 5 if that zero is sharp. The strongest peak of energy loss can lie far higher. Over 8 eV ε₁ often grazes zero, so the plasmon can be many eV wide, and another zero could have counted. Its energy hasn't been tested against measurement."], "structure": {"cell": {"a": 4.099, "b": 16.641, "c": 4.125}, "sites": [["Y", "4c", 0, 0.1078, 0.25], ["Ni", "4c", 0, 0.3208, 0.25], ["Ge", "4c", 0, 0.458, 0.25], ["Ge", "4c", 0, 0.7493, 0.25]], "relaxed_in": "r²SCAN", "starting_structure": "a calculated one from the Materials Project"}, "values": {"unscreened_plasma_energy_of_free_electrons_eV": 4.6, "least_unscreened_plasma_energy_over_polarisations_eV": 3.62, "polarisation_of_plasmon_and_onset": "along a", "lowest_plasmon_eV": 16.5, "interband_onset_eV": null, "reflectance_percent": {"450 nm": 48, "550 nm": 47, "633 nm": 49, "650 nm": 50}, "permittivity_at_633_nm": {"ε1": 1.7, "ε2": 16}, "interband_ε2": {"0.5 eV": 50, "0.75 eV": 33, "1 eV": 22, "1.25 eV": 21, "1.5 eV": 17, "2 eV": 16, "3 eV": 13, "5 eV": 11}, "colour_CIELAB": {"L*": 75, "a*": 1, "b*": 0, "C*": 1}, "sunlight_absorbed_by_an_opaque_piece_percent": 44, "daylight_through_a_10_nm_film_percent": 28, "width_of_hyperbolic_range_eV": 0.0, "absorption_of_a_small_sphere_in_water_um2_per_um3": {"400 to 700 nm": 16, "700 to 1350 nm": 6.8}, "mean_interband_ε2_from_800_to_2500_nm": 27}, "ground_state": {"method": "r²SCAN", "program": "dft", "energy_above_hull_meV_per_atom": 0, "magnetic_order": "none"}, "notes_on_the_results": {"notes": ["The free electrons' plasma energy is 4.60 eV (5.0 along a, 3.6 along b and 5.0 along c). The plasmon is given for light polarised along a, where the crystal conducts best. That polarisation's ε₁ first rises through zero at 1.72 eV, but with an ε₂ of 14 that is too damped to count as a plasmon. The lowest zero that is sharp, or has little loss, is the plasmon at 16.50 eV.", "For light polarised along a, the ε₂ of the transitions between bands is already over 1 at 0.3 eV, the lowest energy that is looked at, so no onset is given. A clear window, in which it stays under 1 just above the plasmon, is looked for only where the plasmon lies under 5 eV.", "At 633 nm, by axis, ε is 2.4 + 13i along a, 5.7 + 21i along b and −3.1 + 15i along c. Depending on the polarisation, it reflects 43% along a, 51% along b and 54% along c, a contrast of 10 points by the unrounded values.", "The absorption of a small sphere of it in water has no strong, clear peak between 0.5 and 5 eV, but rises to 47 μm² per μm³ by 5 eV. The sphere's plasmon needs ε₁ near −3.5 and a small ε₂.", "From 3.75 eV to 4.88 eV, ε₁ is negative for one polarisation and positive for another, and that is the widest of several such stretches. But to count as hyperbolic it has to be larger in size than ε₂ in both, and no such range is 0.05 eV wide. Within that stretch it comes nearest at 4.48 eV, where ε is 2.7 + 11i along a, −2.3 + 9.7i along b and 0.69 + 12i along c."]}, "run_times": {"this_property": ["r²SCAN single point with independent-particle optics (8 atoms, 540 k-points, 62 empty bands): 40 min on 4 vCPUs (AMD EPYC)."]}}